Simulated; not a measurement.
{"formula": "NiRuP", "space_group": "F-43m", "property": "plasma frequency and Fermi velocity", "method": {"name": "r²SCAN", "program": "The DFT code and BoltzTraP2 26.3.1", "known_error": "In our tests on 28 metals, its plasma frequencies missed the measured ones by 13% in the median and were mostly too high, most of all in the magnets Fe and FeSn, at 1.7 and 2.6 times the measured."}, "notes": ["BoltzTraP2 interpolated the bands from 165 irreducible k-points. The sums over the Fermi surface are at 300 K, without spin–orbit coupling. The plasma frequency is Drude's, unscreened. All electrons are taken to have one mean free path λ, which isn't calculated. Correlations that make electrons heavier are left out."], "values": {"plasma_frequency_eV": 6.26, "rms_fermi_velocity_1e5_m_per_s": 6.83, "resistivity_times_mean_free_path_1e-16_ohm_m2": 8.75}, "structure": {"cell": {"a": 5.346}, "sites": [["Ni", "4a", 0, 0, 0], ["Ru", "4b", 0.5, 0.5, 0.5], ["P", "4c", 0.25, 0.25, 0.25]], "relaxed_in": "r²SCAN", "starting_structure": "a calculated one from the Alexandria database"}, "ground_state": {"method": "r²SCAN", "program": "dft", "energy_above_hull_meV_per_atom": 0, "magnetic_order": "none"}, "notes_on_the_results": {"notes": ["On their own k-mesh, these sums have 0.41 states per eV and atom at the Fermi level."]}, "run_times": {"this_property": ["r²SCAN single point with band energies, 3 runs (3 atoms, 11×11×11 k-mesh): from 6 s (bands at 165 k-points) to 10 s (bands at 320 k-points) on 4 vCPUs (AMD EPYC), summing to 24 s.", "BoltzTraP2, band interpolation and Boltzmann transport, 2 runs (3 atoms, 4 bands): 8 s (72 irreducible k-points) and 11 s (165 irreducible k-points) on 4 vCPUs (AMD EPYC).", "Together these used 2.9 vCPU-minutes."]}}